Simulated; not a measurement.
{"formula": "AlTaO4", "space_group": "C2/m", "property": "surface energy and band edges", "of": {"face": "(4 0 -1)", "termination": "2 O, with Ta at 0.52 Å beneath it as cut"}, "method": {"name": "r²SCAN on a slab, with HSE06 for the band edges that are marked so", "program": "dft", "known_error": "In our tests on ten faces, ionisation energies were on average 0.4 eV off in HSE06 and 0.8 in r²SCAN, and up to 1.1 and 1.7 too low (MgO), and seven faces' affinities 0.3 and 0.4 eV off on average, and up to 0.9 and 1.2; the surface energy is untested."}, "notes": ["The band edges are the crystal's own, and leave out the face's states in the gap.", "The cut breaks 8.5 Al–O (1.85 to 1.96 Å) and 4.2 Ta–O (2.15 Å) bonds per nm², for the two new faces together.", "The slab is bare and stoichiometric. A learned potential (PET-OMat) chose its cut and starting positions, from which r²SCAN relaxed it, with its middle held. A reconstruction may have been missed.", "The values leave out spin–orbit coupling.", "The remaining notes are on the crystal's structure and ground state.", "A real form can lie above another if it is made at high pressure or temperature. DFT can also misrank two forms, as r²SCAN puts rutile above anatase, and hcp Co above bcc.", "In a wide-gap oxide of Ti, V, Nb, Ta, Mo or W, the gap in r²SCAN is typically 0 to 15% below the measured edge of absorption, by our tests."], "structure": {"cell": {"a": 12.13, "b": 3.778, "c": 6.457, "beta": 107.69}, "sites": [["Al", "4i", 0.201, 0, 0.3208], ["Ta", "4i", 0.1057, 0, 0.7335], ["O", "4i", 0.0576, 0, 0.3646], ["O", "4i", 0.1414, 0, 0.0261], ["O", "4i", 0.2623, 0, 0.642], ["O", "4i", 0.3585, 0, 0.2975]], "relaxed_in": "r²SCAN", "starting_structure": "a measured one from the Crystallography Open Database", "slab": {"atoms": 72, "thickness_A": 17.9, "surface_cell": {"a": 3.78, "b": 12.63, "gamma": 81.4}}}, "values": {"surface_energy_J_per_m2": 0.99, "ionisation_energy_eV": 7.75, "electron_affinity_eV": 3.08, "ionisation_energy_hse06_eV": 8.51, "electron_affinity_hse06_eV": 2.73, "gap_at_face_eV": 4.0, "filled_surface_states_above_valence_top_eV": 0.67, "tensile_surface_stress_averaged_over_directions_N_per_m": 3.7, "outer_atoms_move_out_from_slab_middle_A": {"O": 0.01}}, "ground_state": {"method": "r²SCAN", "program": "dft", "energy_above_hull_meV_per_atom": 7, "magnetic_order": "none"}, "notes_on_the_results": {"notes": ["The remaining notes are on the crystal's structure and ground state.", "The crystal lies 7 meV per atom above another structure of this formula, a measured one (COD 9004254) in space group Pbcn."]}, "run_times": {"this_property": ["The learned potential PET-OMat, first guess at the structure, which DFT may not use (12 atoms): 11 s on 4 vCPUs (Intel Xeon).", "The learned potential PET-OMat, screening and relaxations of candidate slabs, 3 runs (at most 128 atoms): from 75 s (1 face) to 6.1 min (15 faces) on 16 vCPUs, summing to 8.8 min.", "r²SCAN relaxation in a fixed cell, 6 runs (cell with vacuum): from 17 s (24 atoms, 15 k-points, 3 steps) to 4.8 min (108 atoms, 6 k-points, 7 steps) on 16 vCPUs, summing to 13 min.", "r²SCAN single point, 6 runs: from 10 s (12 atoms, 144 k-points) to 30 s (24 atoms, 36 k-points, cell with vacuum) on 4 vCPUs (Intel Xeon), summing to 2.1 min.", "r²SCAN single point, 6 runs (cell with vacuum): from 12 s (36 atoms, 36 k-points) to 74 s (108 atoms, 8 k-points) on 16 vCPUs, summing to 4.0 min.", "r²SCAN single point with band energies, 3 runs (cell with vacuum): from 21 s (36 atoms, 36 k-points, bands at 32 k-points) to 3.2 min (108 atoms, 8 k-points, bands at 17 k-points) on 16 vCPUs, summing to 6.2 min.", "r²SCAN single point with band energies, 2 runs (12 atoms, bands at 1 k-point): 5 s (36 k-points) and 10 s (72 k-points) on 4 vCPUs (Intel Xeon).", "HSE06 single point with band energies (12 atoms, 36 k-points, bands at 7 k-points): 35 s on 16 vCPUs (AMD EPYC).", "HSE06 single point, 3 runs (cell with vacuum): from 2.0 min (24 atoms, 8 k-points) to 16 min (72 atoms, 4 k-points) on 16 vCPUs (Intel Xeon), summing to 23 min.", "Together these used 15 vCPU-hours.", "These runs were for 3 cuts of its faces together."]}}